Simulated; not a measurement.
{"property": "XPS core-level shifts at a defect", "host": "α-Al₂O₃", "formula": "Al2O3", "space_group": "R-3c", "defect": "Cl on a site of O next to an interstitial H", "symbol": "Cl_O–H_i(+2)", "charge": 2, "series": ["Core-level shifts of Cl in α-Al₂O₃", "Core-level shifts of the host's atoms around a guest on a site of O next to an interstitial H in α-Al₂O₃"], "method": "Every value is calculated by DFT, and not measured, in the plane-wave PAW program VASP 6.6.1. The cell has 190 sites, on a lattice from r²SCAN in our DFT code, with one mean-value k-point, a cutoff of 410 eV and the PAW files Al_GW, Cl_GW, H and O. The start is the lowest state of this charge in an earlier search of many sites, shapes and spins, in r²SCAN and HSE06. Its relaxation is in the meta-GGA r²SCAN, as a closed shell. That state's bonds, charges and core levels are used to choose at most three atoms, within 5.5 Å of the defect. On that structure, r²SCAN, the screened hybrid HSE06 and the GGA PBEsol give each one's binding energy as the difference of two total energies (ΔSCF), without and with a whole core hole. Its electron leaves the cell, the valence electrons relax, and the atoms and the other core electrons are held. The hole has no spin, and there is no spin–orbit coupling. Such an energy holds a constant of the PAW file, so only its shift is given, from a reference in the same supercell. Our own code aligns each cell with the perfect one by its far atoms' core levels, and takes out the potential of a charged defect's images, as Kumagai and Oba's point charges (Phys. Rev. B 89, 195205) in the crystal's calculated static permittivity. Bader charges are from critic2, with the smooth valence density summed in the whole density's basins, so they can differ from all-electron ones. The warm-ups start from neutral atoms' density, which in a charged cell draws a harmless warning from VASP's mixer (BRMIX).", "definitions": "A positive shift is to a higher binding energy. It's that between two peaks of one sample, with one Fermi level, in the limit of few defects. A defect that moves the Fermi level also moves all the peaks together, which isn't counted. A charged defect's own potential is counted, with no screening by free carriers or by a nearby defect of the other sign. The initial-state part is from the Kohn–Sham core level in the ground state, and the screening part is the rest, which is negative where the electrons screen the hole better than at the reference. The final state is the one that an SCF with a closed shell reached, and there are no satellites, widths or intensities. Few atoms lie beside a dilute defect, so a shift doesn't show that its peak could be seen. A small v is a vacancy.", "lab_check": "This method missed its lab check, whose mark was a mean miss of 25%. On 36 shifts of a host's atom with one or two known bonds changed, r²SCAN's mean miss was 0.63 eV, or 56% of the measured shifts' mean size (59% in HSE06 and 52% in PBEsol). Of the 34 that were measured at 0.3 eV or more, it gave 33 the right sign and 1 almost no shift, but it gave the smaller shift of Si–H in silicon the wrong sign. All are lines of O, C, Si, Ge or As, so no metal's line was checked, and none was measured at a lone defect in a bulk crystal. They are of the same bond at a surface, at an interface or in a film, where its strain, screening and charge differ. Our shift was too large in 13 of the 14 where our defect was charged (mostly O–H), and too small in 15 of the 22 where it was neutral. On 6 shifts between two forms of a guest, mostly in heavily doped or implanted samples, r²SCAN's mean miss was 2.55 eV (89%), with every sign right. Most of that miss is from two shifts in SiO₂ between forms of opposite charge, which it made about 2.5 times too large.", "known_error": "In our tests in r²SCAN, a cell about twice as large moved 35 shifts at 16 charged defects by a mean 0.02 eV (1.5% of their mean size) and at most 0.08, and 12 shifts at 6 neutral ones by a mean 0.04 eV (6%) and at most 0.15, at a deep defect in silicon. A cutoff of 600 eV with harder PAW files for the light elements moved 20 shifts by a mean 0.01 eV (0.7%). Like atoms' core levels in the perfect cells differ by up to 0.04 eV, and mostly by under 0.01, so a shift of under 0.1 eV means little. Searching 61 defects again, with three times the random moves, found a lower state at 7 of their 183 stable charges (4%).", "notes": ["H has no core level.", "In our tests on a few gas molecules, the frozen core of this PAW file for Al put two Al 2p shifts a mean 0.15 eV (12%) off all-electron ΔSCF's in PySCF."], "lines": [{"line": "Cl 2p", "atom": "Cl3", "which": "the defect's own Cl", "neighbours_in_r²SCAN": "3 Al at 2.13 to 2.23 Å and 6 O at 2.64 to 2.71 Å", "Bader_charge_in_r²SCAN_e": -0.86, "against": "the line of Cl_O(+1) in the same crystal", "shift_eV": {"r²SCAN": -0.55, "HSE06": -0.56, "PBEsol": -0.51}, "agreement_between_methods": "The three methods agree on the sign. They span 0.05 eV, or 9% of their mean size.", "parts_in_r²SCAN_eV": {"initial_state": -0.59, "screening": 0.04}, "alignment_and_images_included_in_r²SCAN_eV": 0.3, "reference_sites_in_r²SCAN": [{"neighbours": "4 Al at 2.13 to 2.26 Å and 8 O at 2.66 to 2.76 Å", "Bader_charge_e": -0.91}]}, {"line": "O 1s", "atom": "O4", "which": "an O that is bonded to H, and is on or near a site of its own, 1.0 Å from the nearest part of the defect", "neighbours_in_r²SCAN": "1 H at 0.99 Å and 3 Al at 1.86 to 2.10 Å", "Bader_charge_in_r²SCAN_e": -1.54, "against": "the line of O in the perfect crystal", "shift_eV": {"r²SCAN": 2.27, "HSE06": 2.28, "PBEsol": 2.14}, "agreement_between_methods": "The three methods agree on the sign. They span 0.14 eV, or 6% of their mean size.", "parts_in_r²SCAN_eV": {"initial_state": 2.01, "screening": 0.26}, "alignment_and_images_included_in_r²SCAN_eV": 0.72, "reference_sites_in_r²SCAN": [{"neighbours": "4 Al at 1.86 to 1.97 Å", "Bader_charge_e": -1.67}]}, {"line": "Al 2p", "atom": "Al11", "which": "the Al whose bonds the defect changes most, or one of several such, which is on or near a site of its own, 2.1 Å from the nearest part of the defect", "neighbours_in_r²SCAN": "5 O at 1.81 to 2.02 Å and 1 Cl at 2.13 Å", "Bader_charge_in_r²SCAN_e": 2.5, "against": "the line of Al in the perfect crystal", "shift_eV": {"r²SCAN": 0.65, "HSE06": 0.65, "PBEsol": 0.64}, "agreement_between_methods": "The three methods agree on the sign. They span 0.01 eV, or 2% of their mean size.", "parts_in_r²SCAN_eV": {"initial_state": 0.74, "screening": -0.09}, "alignment_and_images_included_in_r²SCAN_eV": 0.7, "reference_sites_in_r²SCAN": [{"neighbours": "6 O at 1.86 to 1.97 Å", "Bader_charge_e": 2.51}]}], "structure_in_r²SCAN": {"shape": "One Al lies between the sites, with 6 O at 1.81 to 2.10 Å. One H lies between the sites, with 1 O at 0.99 Å. One Cl lies on a 4-fold site of O, with 3 Al at 2.13 to 2.23 Å, 6 O at 2.64 to 2.71 Å and 1 H at 2.66 Å. A 6-fold site of Al is empty, 1.54 Å from the Al, 1.44 Å from the H and 1.86 Å from the Cl.", "largest_force_eV_per_Å": 0.02, "triplet_above_the_closed_shell_at_this_structure_and_k_point_eV": 7.35, "nearest_and_most_shifted_atoms": {"columns": "atom, x, y and z (Å from the defect's middle), Bader charge (e), and initial-state shift (eV; Al 2p, Cl 2p and O 1s) from its own site in the perfect crystal, or for one of the defect's own atoms from its reference", "rows": ["Al1 -0.228 0.055 1.603 +2.49 +1.20", "H2 -0.103 -1.287 -0.542 +0.66 –", "Cl3 0.552 1.222 -1.124 -0.86 -0.59", "O4 0.510 -1.410 -1.307 -1.54 +2.01", "O5 -1.068 -1.379 0.886 -1.66 +1.21", "O6 -1.001 1.580 1.012 -1.66 +0.82", "O7 1.473 -0.097 0.992 -1.67 +0.96", "O8 -1.720 0.066 2.944 -1.69 +1.35", "O9 0.603 1.294 2.986 -1.70 +1.41", "O10 0.485 -1.353 2.988 -1.69 +1.29", "Al11 -0.329 2.972 -0.284 +2.50 +0.74", "Al12 2.374 1.401 -2.229 +2.49 +0.63", "O13 -1.754 -0.050 -1.445 -1.63 -0.36", "Al14 -0.342 -0.084 -2.691 +2.50 +0.68", "Al15 -0.245 -2.871 -2.186 +2.51 +0.51", "Al16 2.192 -1.366 -0.394 +2.52 +0.97"]}, "references": {"Cl_O(+1)": "One Cl lies on a 4-fold site of O, with 4 Al at 2.13 to 2.26 Å and 8 O at 2.66 to 2.76 Å."}, "primitive_cell_Å": ["-4.7596 0.0000 0.0000", "2.3798 -4.1219 0.0000", "-2.3798 1.3740 4.3321"], "supercell_matrix": [[-2, -3, -1], [0, 2, -1], [3, 0, -1]], "nearest_image_Å": 12.7}, "run_times": ["r²SCAN relaxation in VASP, with core levels and a triplet's single point, 2 runs (190 to 191 atoms): 658 to 736 s each on 16 vCPUs (AMD EPYC).", "r²SCAN relaxation of the perfect cell in VASP, with core levels and Bader charges (190 atoms): 284 s on 16 vCPUs (AMD EPYC).", "r²SCAN single point in VASP, and its Bader charges in critic2, 3 runs (190 to 191 atoms): 226 to 329 s each on 16 vCPUs (AMD EPYC, Intel Xeon).", "r²SCAN single points without a core hole and with each, in VASP, from a semilocal warm-up, 4 runs (190 to 191 atoms): 305 to 548 s each on 16 vCPUs (AMD EPYC, Intel Xeon).", "HSE06 single point without a core hole, in VASP, from a semilocal warm-up, 3 runs (190 to 191 atoms): 737 to 1,157 s each on 16 vCPUs (AMD EPYC, Intel Xeon).", "HSE06 single point with a core hole, in VASP, from a semilocal warm-up, 6 runs (190 to 191 atoms): 929 to 1,382 s each on 16 vCPUs (AMD EPYC, Intel Xeon).", "PBEsol single points without a core hole and with each, in VASP, from a semilocal warm-up, 4 runs (190 to 191 atoms): 177 to 452 s each on 16 vCPUs (AMD EPYC).", "PBEsol single point without a core hole, in VASP, from a semilocal warm-up (190 atoms): 63 s on 16 vCPUs (Intel Xeon)."]}